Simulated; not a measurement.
{"property": "binding of a point defect to a dislocation", "host": "SiC", "host_structure": "zinc-blende", "dislocation": "30° Shockley partial", "burgers_vector": "1/6⟨112⟩, 1.78 Å long", "line": "⟨110⟩", "glide_plane": "{111}", "core": "Si core", "form": "glide set, with its core atoms paired along the line", "defect": "Si vacancy", "series": ["Substitutes for Si, and its vacancy, at the 30° Shockley partial (Si core) in 3C-SiC, by defect", "Si vacancy at the dislocations of 3C-SiC, by dislocation"], "definition": "The defect's energy in the perfect crystal less that at its best place found at the core, each over the same cell without it, so that a positive value means attraction. The defect is defined by the atoms added and removed, and may take any shape. The main value has the Fermi level at the middle of each method's own gap, and on each side the charge that HSE06 makes stable there, among those found. The cores' own bands keep their filling.", "cell": "A periodic cell of 576 atoms, 12.3 Å long along the line, has two straight dislocations of opposite sign, joined by a ribbon of intrinsic stacking fault. Each lies 15 Å from the nearest other, and the cell was strained to cancel its mean stress, except along the line. The two cores are chemically unlike. One dislocation takes the defect.", "method": "Plane-wave PAW DFT in our DFT code, at 0 K, with no vibrations or spin–orbit coupling. Every run has a cutoff of 330 eV (the middle of its fade, and below the program's default for many elements) and Gaussian smearing of 0.01 eV. r²SCAN relaxed the structures, at its own lattice. The values in HSE06 and a dielectric-dependent r²SCAN hybrid (15.3% exact exchange, which is 1/ε∞ in r²SCAN) are single points on those. Each supercell's energy follows our DFT code's search for lower electronic states, magnetic ones included. The reference is a perfect supercell of 576 atoms with the same length along the line. Forces are under 0.02 eV/Å, at the k-point (¼, ¼, ¼). Charged cells have Kumagai and Oba's correction, with r²SCAN's static permittivity (a mean of 9.8), and the two cells are aligned by the potential at the atoms farthest from the cores. A charge counts only where our own test finds its carriers bound to the defect, and not spread through the cell or along a core. A carrier that only a hybrid's own relaxation would trap is missed.", "search": "At the core the learned potential PET-MAD made 62 relaxations, from unlike sites and from random leaps. At each charge of the main search another learned potential relaxed 41 starts. In 104 more in all, a neighbour had filled the vacancy. DFT relaxed 16 structures: the lowest of those and some sites picked for their strain or bonding, and at other charges its own lowest and some with a bond opened. The perfect crystal was searched likewise, with 12 in DFT.", "known_errors": "This kind of calculation missed its small check against measurements. In Si, r²SCAN binds neutral O 44% and neutral B 90% more strongly than measured, and neutral Au 53% more weakly, though measurements average over sites. A weaker check of sites, mostly against images of nitride alloys, passed with 9 of 10: in eight cases in GaN, AlN and diamond (four from one experiment) r²SCAN puts the solute on the observed side of the core, as its size alone would, and in GaN it picks the dislocation that gathers more Al, but not the one that gathers more Mg. Binding energies in other hosts, and the charge levels, are unchecked. In 15 repeats, a cell with 1.8 times the atoms changed r²SCAN's binding by 0.025 eV (3%) on average, and by up to 0.08 eV (20%) for a charged dopant in GaAs. In 5, a longer line changed it by 0.016 eV (1%) on average. In 29 random cases, two searches from different seeds, one twice as wide and neither with exchanges of atoms, gave main values within 0.05 eV in 25. For a vacancy and an interstitial in SiC they differed by 0.6 and 0.7 eV (19 and 66%). In 6 cases the energy at some charge differed by over 0.1 eV, so the other charges and the levels are less sure. On 67 bindings in 14 semiconductors, r²SCAN in VASP differed by 0.024 eV (2%) on average, and at most by 0.18 eV (43%), for Cu in InP. That leaves out five in which VASP ended in another spin state, and those in which it gave no value. In 58 tests of r²SCAN, PBEsol and RPBE on small cells, these settings gave forces within 0.5% of those at 600 eV with the default cores.", "charge": {"at_the_core": 2, "in_the_perfect_crystal": 2}, "binding_energy_eV": {"r²SCAN": 1.96, "HSE06": 1.91, "dielectric-dependent r²SCAN hybrid": 2.05}, "by_charge": {"+2": {"r²SCAN at the core": "3 Si at 1.86–2.10 Å from the defect's middle, 0.0 μB", "r²SCAN in the perfect crystal": "3 Si + 1 C at 1.93–2.36 Å from the defect's middle, 0.0 μB", "binding_eV": {"r²SCAN": 1.96, "HSE06": 1.91}}, "+1": {"r²SCAN at the core": "3 Si at 1.84–2.09 Å from the defect's middle, 1.0 μB", "r²SCAN in the perfect crystal": "3 Si + 1 C at 1.91–2.36 Å from the defect's middle, 1.0 μB", "binding_eV": {"r²SCAN": 2.21, "HSE06": 2.16}}, "0": {"r²SCAN at the core": "3 C at 1.72–2.08 Å from the defect's middle, 0.0 μB", "r²SCAN in the perfect crystal": "3 Si at 1.77–1.95 Å from the defect's middle, 2.0 μB, and metastable, as freeing carriers to a band gains 0.06 eV"}, "−1": {"r²SCAN at the core": "3 C at 1.70–2.05 Å from the defect's middle, 1.0 μB", "r²SCAN in the perfect crystal": "4 C at 2.05 Å from the defect's middle, 3.0 μB", "binding_eV": {"r²SCAN": 2.71, "HSE06": 2.84}}, "−2": {"r²SCAN at the core": "3 C at 1.69–2.10 Å from the defect's middle, 0.0 μB, but not stable while the clean core is neutral, so the core itself may hold these carriers", "r²SCAN in the perfect crystal": "4 C at 2.02–2.07 Å from the defect's middle, 2.0 μB, and metastable, as freeing carriers to a band gains 0.46 eV"}}, "charge_levels": {"about": "Transitions between the charges that count, in eV above the perfect crystal's valence edge, so with no shallow, hydrogen-like ones. HSE06 has only the charges that r²SCAN makes stable in or near its gap, at the core or in the crystal. The core's are given only within the window in which the clean core stays neutral, as judged by the clean array's bands and by opening a bond to trap two carriers.", "r²SCAN": {"crystal's_gap": 1.72, "in_the_perfect_crystal": {"+2/+1": 1.03, "+1/−1": 1.5}, "window": [0.49, 1.72], "at_the_core": {"+2/+1": 0.78, "+1/0": 1.12, "0/−1": 1.37}, "binding_eV_with_the_Fermi_level_at_the_window's_ends": [1.96, 2.71]}, "HSE06": {"crystal's_gap": 2.23, "in_the_perfect_crystal": {"+2/+1": 1.43, "+1/−1": 2.13}, "window": [0.77, 2.23], "at_the_core": {"+2/+1": 1.17, "+1/−1": 1.79}, "binding_eV_with_the_Fermi_level_at_the_window's_ends": [1.91, 2.84]}}, "structures_in_r²SCAN": {"about": "Of the main states. Atoms are given in Å from the middle of the defect, with z along the line, and at the core y normal to {111}. The crystal's nearest neighbours are 1.89 Å apart.", "clean_core": {"period_ang": 6.16, "in_6.16_ang_of_line": {"rings_of_3_4_5_or_7_atoms": {"5": 3}, "atoms_without_their_four_usual_neighbours": {"Si bonded to 3 C and 1 Si": 2}}, "shortest_and_longest_bonds_ang": {"Si–C": [1.84, 2.0], "Si–Si": [2.37, 2.37]}, "least_and_greatest_bond_angle_deg": [91, 124]}, "at_the_core": {"ang_from_the_core's_middle": 1.7, "side": "level with its middle", "nearest_atoms": "3 Si at 1.86–2.10 Å from the defect's middle", "moment_added_to_the_cell_muB": 0.0, "charge_correction_eV": 0.38, "shape": "An atom of the other element has filled the vacancy, which leaves an antisite and a vacancy of that element.", "atoms": ["Si 0.98 0.51 -1.50", "Si -0.11 -1.91 -0.42", "Si 1.08 0.71 1.65", "C -1.98 1.07 0.97", "C 0.75 -2.48 1.17", "C -1.62 2.39 0.39", "C 1.03 2.43 -1.33", "C 0.05 0.00 3.00", "C 0.11 -0.06 -3.07", "C 2.72 -0.04 1.43", "C -3.04 0.17 0.57", "Si 0.18 3.10 0.23", "C -1.96 -2.38 -0.63", "C 2.74 -0.06 -1.61", "C 1.09 2.53 1.73", "C 0.79 -2.58 -1.90", "Si -0.13 -1.89 2.74"]}, "in_the_perfect_crystal": {"nearest_atoms": "3 Si + 1 C at 1.93–2.36 Å from the defect's middle", "moment_added_to_the_cell_muB": 0.0, "charge_correction_eV": 0.38, "shape": "An atom of the other element has filled the vacancy, which leaves an antisite and a vacancy of that element.", "atoms": ["Si -0.06 -1.93 0.00", "Si -0.96 0.61 1.56", "Si -0.96 0.62 -1.57", "C 2.23 0.79 0.00", "C 1.85 2.27 0.00", "C 2.61 0.11 1.32", "C 2.61 0.11 -1.32", "C 0.88 -2.46 -1.52", "C -0.87 2.47 1.51", "C 0.88 -2.46 1.52", "C -0.87 2.48 -1.51", "C 0.01 0.00 -3.04", "C 0.01 0.00 3.04", "C -2.69 -0.02 -1.53", "C -1.81 -2.51 0.00", "C -2.69 -0.02 1.53"]}}, "run_times": ["r²SCAN relaxation of the host alone in the dipole's cell, with a search for lower electronic states, in our DFT code (576 atoms): 290 s on 16 vCPUs (AMD EPYC).", "a search of a defect's sites and shapes, with the learned potential PET-MAD, 2 runs (576 atoms): 143 to 296 s each on 16 vCPUs (AMD EPYC, Intel Xeon).", "r²SCAN relaxation of the defect in the dipole's cell, with a search for lower electronic states, in our DFT code, 16 runs (575 atoms): 19 to 83 s each on one H100.", "relaxations with a learned potential, and not DFT, 20 runs (575 atoms): 4 to 13 s each on one shared H100.", "HSE06 single point of the defect in the dipole's cell, with a search for lower electronic states, in our DFT code, 5 runs (575 atoms): 32 to 40 s each on one H100.", "HSE06 single point of the host alone in the dipole's cell, with a search for lower electronic states, in our DFT code (576 atoms): 27 s on one H200.", "r²SCAN relaxation of carriers that the clean core traps, in the dipole's cell, with a search for lower electronic states, in our DFT code, 2 runs (576 atoms): 298 to 303 s each on 16 vCPUs (AMD EPYC).", "HSE06 single point of carriers that the clean core traps, in the dipole's cell, with a search for lower electronic states, in our DFT code (576 atoms): 28 s on one H200.", "dielectric-dependent r²SCAN hybrid single point of the defect in the dipole's cell, with a search for lower electronic states, in our DFT code (575 atoms): 40 s on one H100.", "dielectric-dependent r²SCAN hybrid single point of the host alone in the dipole's cell, with a search for lower electronic states, in our DFT code (576 atoms): 38 s on one H200.", "r²SCAN relaxation of the host alone in the perfect supercell, with a search for lower electronic states, in our DFT code (576 atoms): 245 s on 16 vCPUs (AMD EPYC).", "r²SCAN relaxation of the defect in the perfect supercell, with a search for lower electronic states, in our DFT code, 12 runs (575 atoms): 275 to 2,674 s each on 16 vCPUs (AMD EPYC).", "HSE06 single point of the defect in the perfect supercell, with a search for lower electronic states, in our DFT code, 3 runs (575 atoms): 26 to 40 s each on one H200.", "HSE06 single point of the host alone in the perfect supercell, with a search for lower electronic states, in our DFT code (576 atoms): 29 s on one H200.", "dielectric-dependent r²SCAN hybrid single point of the defect in the perfect supercell, with a search for lower electronic states, in our DFT code (575 atoms): 36 s on one H200.", "dielectric-dependent r²SCAN hybrid single point of the host alone in the perfect supercell, with a search for lower electronic states, in our DFT code (576 atoms): 36 s on one H200."]}